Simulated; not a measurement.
{"formula": "LaIr3", "space_group": "R-3m", "property": "Raman spectrum", "method": {"name": "harmonic modes at Γ, from force constants by perturbation theory in r²SCAN", "program": "The DFT code, with our own scripts for the modes and their symmetries", "known_error": "In our tests on 8 metals, half of 23 measured Raman lines were met within 2.1%, but three were 13 to 15% off."}, "notes": ["The lines' areas aren't calculated.", "The k-points can move a metal's low modes far: in our tests a denser mesh raised one by half in one metal, and made a large imaginary one real in another.", "Wavevectors q are in the reciprocal axes of the conventional cell.", "The values leave out spin–orbit coupling."], "caution": "Some of these results are doubtful; see the notes after them.", "values": {"lines_allowed_by_symmetry": 9, "strongest_line_cm-1": null, "strongest_line_percent_of_area": null, "strongest_line_efficiency_1e-9_per_cm_per_sr": null, "total_efficiency_1e-9_per_cm_per_sr": null, "lines": [{"frequency_cm-1": 33, "symmetry": "Eg", "kinetic_energy_and_motion": "Ir 100%"}, {"frequency_cm-1": 61, "symmetry": "Eg", "kinetic_energy_and_motion": "Ir 91%"}, {"frequency_cm-1": 113, "symmetry": "Eg", "kinetic_energy_and_motion": "Ir 85%, La 15%"}, {"frequency_cm-1": 117, "symmetry": "A1g", "kinetic_energy_and_motion": "La 89%"}, {"frequency_cm-1": 132, "symmetry": "A1g", "kinetic_energy_and_motion": "Ir 99%"}, {"frequency_cm-1": 139, "symmetry": "Eg", "kinetic_energy_and_motion": "La 71%, Ir 29%"}, {"frequency_cm-1": 140, "symmetry": "A1g", "kinetic_energy_and_motion": "Ir 90%"}, {"frequency_cm-1": 153, "symmetry": "Eg", "kinetic_energy_and_motion": "Ir 96%"}, {"frequency_cm-1": 221, "symmetry": "A1g", "kinetic_energy_and_motion": "Ir 100%"}], "optical_modes_by_where_symmetry_allows_them": {"Raman": "4A1g + 5Eg", "infrared": "5A2u + 6Eu", "neither Raman nor infrared": "A1u + A2g"}}, "structure": {"cell": {"a": 5.388, "c": 26.555}, "sites": [["La", "3a", 0, 0, 0], ["La", "6c", 0, 0, 0.1395], ["Ir", "3b", 0, 0, 0.5], ["Ir", "6c", 0, 0, 0.3313], ["Ir", "18h", 0.164, 0.836, 0.4133]], "relaxed_in": "r²SCAN", "starting_structure": "a calculated one from the Materials Project"}, "ground_state": {"method": "r²SCAN", "program": "dft", "energy_above_hull_meV_per_atom": 4, "magnetic_order": "none"}, "notes_on_the_results": {"notes": ["In r²SCAN the crystal has no gap, so any laser would be in resonance.", "Its harmonic spectrum, by frozen waves, has a mode of 7i cm⁻¹ at q = (0, 0, 3/2), so the crystal may distort at 0 K, and all of this is for the undistorted structure."]}, "run_times": {"this_property": ["r²SCAN DFPT Γ-point phonons with their ground state (12 atoms, 500 k-points): 36 min on 16 vCPUs (AMD EPYC)."]}}